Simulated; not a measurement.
{"formula": "Sr2FeN2", "space_group": "C2/m", "property": "electric field gradients and quadrupole couplings", "method": {"name": "r²SCAN", "program": "dft", "known_error": "In our tests on 74 crystals, none a known magnet or with a U, 83 quadrupole couplings lay typically 10% from the measured ones, but small ones can be far off, and in four salts with nearly degenerate d orbitals Fe's Mössbauer splittings were mostly 1.6 to 3 times too large."}, "notes": ["The gradients are for atoms at rest. Vzz is the tensor's principal value of largest size. A coupling is the size of eQVzz/h, for the isotope's tabulated quadrupole moment Q (Stone, IAEA, INDC(NDS)-0833, 2021). A site's number counts its element's sites in the structure's order.", "The gradients are those of the magnetic state, whose order, uneven filling of the orbitals or slight distortion can give a site a gradient or an asymmetry that the structure's symmetry forbids. Where it makes a site's atoms differ, the largest is given. An NQR line leaves out the hyperfine field of that order, which would split it.", "The remaining notes are on the crystal's structure and ground state.", "r²SCAN can choose the wrong magnetic order, or give one to a crystal that really has none.", "r²SCAN puts the magnetic metals Cr, Fe and Co too low in energy beside many of their compounds, so this crystal's energy above the hull may be too high."], "caution": "Some of these results are doubtful; see the notes after them.", "structure": {"cell": {"a": 11.422, "b": 5.312, "c": 7.218, "beta": 123.26}, "sites": [["Sr", "4i", 0.0478, 0, 0.279], ["Sr", "4i", 0.3189, 0, 0.9066], ["Fe", "4i", 0.3738, 0, 0.3742], ["N", "4i", 0.1924, 0, 0.1182], ["N", "4i", 0.4808, 0, 0.6853]], "relaxed_in": "r²SCAN", "starting_structure": "a calculated one from the Alexandria database"}, "values": {"sites": {"Sr1": {"Vzz_1e21_V_per_m2": -5.78, "asymmetry": 0.88, "isotope": "87Sr", "quadrupole_coupling_size_MHz": 42.6, "highest_NQR_line_MHz": 6.64}, "Sr2": {"Vzz_1e21_V_per_m2": -9.41, "asymmetry": 0.96, "isotope": "87Sr", "quadrupole_coupling_size_MHz": 69.4, "highest_NQR_line_MHz": 10.7}, "Fe": {"Vzz_1e21_V_per_m2": 10.1, "asymmetry": 0.99}, "N1": {"Vzz_1e21_V_per_m2": -1.49, "asymmetry": 0.19, "Vzz_axis": "at 76° to its shortest bond (to Fe)", "isotope": "14N", "quadrupole_coupling_size_MHz": 0.736, "highest_NQR_line_MHz": 0.586}, "N2": {"Vzz_1e21_V_per_m2": -1.99, "asymmetry": 0.48, "Vzz_axis": "towards a neighbouring Fe", "isotope": "14N", "quadrupole_coupling_size_MHz": 0.986, "highest_NQR_line_MHz": 0.857}}}, "ground_state": {"method": "r²SCAN", "program": "dft", "energy_above_hull_meV_per_atom": 14, "magnetic_order": "antiferromagnetic"}, "notes_on_the_results": {"notes": ["By Löwdin's projections, N1's p orbital along the axis of Vzz holds 1.45 electrons, and the two across it 1.41 each on average; N2's p orbital along the axis of Vzz holds 1.45 electrons, and the two across it 1.41 each on average. These counts move charge from anions to cations, so they compare only between sites with like neighbours, and to about 0.03 electron. In our tests an imbalance of under 0.2 electron followed the gradient poorly.", "Where the asymmetry is near 1, Vzz's sign and axis say little.", "The remaining notes are on the crystal's structure and ground state.", "Without a U, the gap in r²SCAN of a compound with moments on an open d shell can be several times too narrow."]}, "run_times": {"this_property": ["r²SCAN single point with electric field gradients (20 atoms, 120 k-points, spin-polarised): 33 s on 16 vCPUs (AMD EPYC).", "r²SCAN single point (20 atoms, 120 k-points, spin-polarised): 41 s on 16 vCPUs (AMD EPYC).", "Together these used 20 vCPU-minutes."]}}